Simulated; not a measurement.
{"formula": "Ti3C2N", "space_group": "Immm", "property": "electric field gradients and quadrupole couplings", "method": {"name": "r²SCAN", "program": "dft", "known_error": "In our tests on 74 crystals, 83 quadrupole couplings of various elements lay typically 10% from the measured ones, and within 25% four times in five, though small ones can be far off."}, "notes": ["The gradients are for atoms at rest. Vzz is the tensor's principal value of largest size. A coupling is the size of eQVzz/h, for the isotope's tabulated quadrupole moment Q (Stone, IAEA, INDC(NDS)-0833, 2021). A site's number counts its element's sites in the structure's order."], "caution": "Some of these results are doubtful; see the notes after them.", "values": {"sites": {"Ti1": {"Vzz_1e21_V_per_m2": 3.7, "asymmetry": 0.01, "isotope": "49Ti", "quadrupole_coupling_size_MHz": 22.1, "highest_NQR_line_MHz": 4.73}, "Ti2": {"Vzz_1e21_V_per_m2": -1.72, "asymmetry": 0.11, "isotope": "49Ti", "quadrupole_coupling_size_MHz": 10.3, "highest_NQR_line_MHz": 2.2}, "C": {"Vzz_1e21_V_per_m2": 0.14, "asymmetry": 0.14}, "N": {"Vzz_1e21_V_per_m2": -0.28, "asymmetry": 0.95, "Vzz_axis": "along b (towards a neighbouring Ti)", "isotope": "14N", "quadrupole_coupling_size_MHz": 0.14, "highest_NQR_line_MHz": 0.138}}}, "structure": {"cell": {"a": 3.035, "b": 4.291, "c": 9.117}, "sites": [["Ti", "2a", 0, 0, 0], ["Ti", "4i", 0, 0, 0.3326], ["C", "4j", 0.5, 0, 0.1672], ["N", "2d", 0.5, 0, 0.5]], "relaxed_in": "r²SCAN", "starting_structure": "a calculated one from the Alexandria database"}, "ground_state": {"method": "r²SCAN", "program": "dft", "energy_above_hull_meV_per_atom": 0, "magnetic_order": "none"}, "notes_on_the_results": {"notes": ["At N, a coarser mesh of k-points changes the gradient by 7%.", "By Löwdin's projections, N's p orbital along the axis of Vzz holds 1.43 electrons, and the two across it 1.42 each on average. These counts move charge from anions to cations, so they compare only between sites with like neighbours, and to about 0.03 electron. In our tests an imbalance of under 0.2 electron followed the gradient poorly.", "At Ti1, Ti2 and C, a coarser mesh of k-points may change the gradient by up to a quarter, or by 0.04 × 10²¹ V/m² where it is small.", "Where the asymmetry is near 1, Vzz's sign and axis say little."]}, "run_times": {"this_property": ["r²SCAN single point with electric field gradients (6 atoms, 6,561 k-points): 9 s on 16 vCPUs (AMD EPYC).", "r²SCAN single point with electric field gradients (6 atoms, 3,000 k-points): 19 s on 4 vCPUs (AMD EPYC).", "r²SCAN single point (6 atoms, 1,536 k-points): 17 s on 4 vCPUs (AMD EPYC).", "Together these used 4.8 vCPU-minutes."]}}